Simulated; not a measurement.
{"fragment": "Zr(CH3C(CH2)CH3)Br3", "formula": "ZrC4H8Br3", "face": "D0₂₃-ZrAl₃(110)", "about": "Part of a network of reactions for the thermal atomic layer deposition of ZrAl3 on itself. The slab was cut from the crystal at rev-vdW-DF2's lattice (a = 4.007, c = 17.296 Å), and is 8.6 Å thick, with its lowest 57% of atoms held and Al outermost. In rev-vdW-DF2 it had the lowest surface energy of 26 endings of 5 low-index faces that aren't polar, each in its smallest cell, at chemical potentials midway between those of the film's equilibria with its two neighbouring solids. In rev-vdW-DF2's tests of this slab with Cl, CO and an adatom, a finer k-mesh than the energies' moved an energy of adsorption by up to 0.03 eV (1.9%), a wider cell (where the site was the same) by 0.01 eV (0.7%), and more held layers by 0.05 eV (3.6%), where the percentages are of those energies' mean size. The film is taken to be this form of the crystal, though it may grow in another, or be amorphous.", "method": "Plane-wave PAW DFT. rev-vdW-DF2 made the structures and vibrations, from starts that learned potentials proposed, and r²SCAN+rVV10, optB88-vdW and RPBE are single points on those structures. optB88-vdW is close kin to rev-vdW-DF2, so their agreement shows little, and RPBE has no dispersion, so it binds large fragments too weakly. A star marks what is adsorbed. Each fragment is alone in its cell on a clean face, where a film that grows is crowded and rough. Energies are electronic, with no zero-point energy unless they say so. The slab is Al66Zr18, with its lowest 48 atoms held, in a cell of 1.47 nm² by 27.5 Å, with a dipole correction. Its k-mesh is 2×2 shifted for structures and 3×3 shifted for energies, which are extrapolated from a Gaussian smearing of 0.2 eV. Each energy had a search for lower electronic states. rev-vdW-DF2's also tested for a magnet, and the other methods have spin only where it found one. Free molecules and solids were relaxed in rev-vdW-DF2 too, in cells and meshes of their own, and each method has one cutoff for them and the slab. Atoms count as bonded within 1.22 times the sum of their covalent radii plus 0.1 Å, and hollows of different stacking aren't told apart. Wavenumbers are with the slab held still, so by the reduced mass the stretch of a bond to one of its atoms is too low, by up to about half where that atom is much the lighter.", "search": "The learned potential PET-MAD relaxed 112 starts, which were made by docking it at random sites. It then tried 96 changes to the lowest. Another learned potential relaxed 144 more starts. DFT relaxed 5 of the proposed structures.", "known_errors": ["Against 9 binding energies of H, O and small molecules on Ru, Rh and Ir, derived from measurements, the mean absolute error was 0.33 eV (29% of the mean size) in rev-vdW-DF2, 0.49 (43%) in r²SCAN+rVV10, 0.33 (29%) in optB88-vdW and 0.29 (25%) in RPBE. In rev-vdW-DF2, all of them were too strong. RPBE's error is mostly that of NH₃ and two alkanes, which it binds too weakly or not at all. In rev-vdW-DF2, 7 differences between them of over 0.2 eV (0.61 on average) were 25% off, and 100% had the right sign. So rev-vdW-DF2 missed our pass mark (0.2 eV and 25%, with differences under 50% off and 85% right in sign). Trends between faces are barely tested. No measured case had a halogen, a precursor or a large ligand, or was on Mo or a compound.", "In all 26 whole reactions that were checked against tabulated enthalpies (of metal halides, carbonyls and RuO₄), all four methods put the way from the gaseous precursor to the film too far uphill, by a mean 1.6 to 1.9 eV a molecule (47% to 57% of the mean size). Their spread doesn't show this error, and how it's shared among the steps is unknown.", "A random 75 early fragments were searched again, about three times as hard and from another seed. In rev-vdW-DF2 that found a state over 0.1 eV lower (3% of a mean formation energy) in 6 of them, by at most 0.8 eV. The larger ones among them had had about 50 to 65 starts on PET-MAD, where later ones have 112."], "first_starts_that_became_something_else_on_PET-MAD": {"Zr(CH3C(CH2)CH3)Br2* + Br*": 2}, "formation_energy_eV": {"reaction": "Zr(solid) + 3 HBr(g) + 4 CH4(g) → Zr(CH3C(CH2)CH3)Br3* + 5.5 H2(g)", "rev-vdW-DF2": -3.8, "r²SCAN+rVV10": -3.89, "optB88-vdW": -4.07, "RPBE": -1.39, "range": "2.68 eV, 82% of their mean size (0.27 eV without RPBE)", "signs": "agree"}, "in_rev-vdW-DF2": {"bonded": "Zr to 4 Al and 1 Zr; Br to 1 Al (×3); C to 1 Al (×2)", "bonds_to_the_slab_Å": {"Zr1–Al(s)": [2.88, 3.12, 3.15, 3.25], "Zr1–Zr(s)": [3.01], "Br2–Al(s)": [2.57], "Br3–Al(s)": [2.65], "Br4–Al(s)": [2.58], "C5–Al(s)": [2.1], "C8–Al(s)": [2.09]}, "own_bonds_Å": {"Zr1–Br2": 2.69, "Zr1–Br3": 2.65, "Zr1–Br4": 2.72, "Zr1–C5": 2.57, "Zr1–H7": 2.25, "C5–C8": 1.56, "C8–C9": 1.53, "C8–C13": 1.53}, "bader_charge_e": -2.03, "bader_charges_e": {"Zr1": 1.39, "Br2": -0.7, "Br3": -0.68, "Br4": -0.71, "C5": -0.71, "C8": -0.52, "C9": 0.01, "C13": 0.01}, "work_function_eV": {"clean": 4.21, "with_it": 4.25}, "d_band_centre_of_the_bonded_atoms_when_clean_eV": 1.24, "largest_move_of_a_slab_atom_Å": 0.15, "poses_and_their_eV_above_it_on_the_structures_mesh": [["Zr to 4 Al and 1 Zr; Br to 1 Al (×3); C to 1 Al (×2)", 0.0], ["Zr to 4 Al and 1 Zr; Br to 1 Al (×3); C to 1 Al", 0.2], ["Zr to 5 Al; Br to 1 Al (×3); C to 1 Al", 0.45], ["Zr to 5 Al; Br to 1 Al (×3); C to 1 Al (×2)", 0.48]], "structure_Å": "Zr1 0.00 0.00 1.57; Br2 2.50 -0.06 2.55; Br3 -2.53 0.06 2.34; Br4 0.01 2.60 2.38; C5 0.17 -2.51 2.08; H6 1.15 -2.74 2.54; H7 -0.30 -1.83 2.83; C8 -0.70 -3.81 2.03; C9 -2.01 -3.62 2.80; H10 -2.59 -4.56 2.83; H11 -2.65 -2.85 2.37; H12 -1.79 -3.33 3.85; C13 0.10 -4.96 2.65; H14 -0.46 -5.91 2.61; H15 1.06 -5.13 2.13; H16 0.33 -4.75 3.71; Zr(s) 0.20 0.09 -1.44; Al(s) 2.72 -0.38 0.01; Al(s) 0.77 -2.34 0.06; Al(s) -2.46 0.62 -0.25; Al(s) -0.36 2.72 -0.18; Al(s) -1.31 -4.44 0.14"}, "run_times": ["a search for a fragment's poses with the learned potential PET-MAD (100 atoms): 1,116 s on 16 vCPUs (AMD EPYC).", "relaxations with a learned potential, and not DFT (100 atoms): 25 s on one shared H100.", "rev-vdW-DF2 relaxation of a slab, 6 runs (84 to 100 atoms): 34 to 481 s each on 16 vCPUs (AMD EPYC, Intel Xeon).", "rev-vdW-DF2 single point on a slab, with a search for lower electronic states, 3 runs (84 to 100 atoms): 20 to 923 s each on 16 vCPUs (AMD EPYC, Intel Xeon).", "r²SCAN+rVV10 single point on a slab, with a search for lower electronic states, 2 runs (84 to 100 atoms): 112 to 307 s each on 16 vCPUs (AMD EPYC, Intel Xeon).", "optB88-vdW single point on a slab, with a search for lower electronic states, 2 runs (84 to 100 atoms): 56 to 71 s each on 16 vCPUs (AMD EPYC).", "RPBE single point on a slab, with a search for lower electronic states, 2 runs (84 to 100 atoms): 30 to 44 s each on 16 vCPUs (AMD EPYC).", "rev-vdW-DF2 force constants of an adsorbate by finite differences in the DFT code, 3 runs (100 atoms): 352 to 534 s each on 16 vCPUs (AMD EPYC)."]}